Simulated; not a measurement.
{"formula": "CoIrPt6", "space_group": "I4/mmm", "property": "orbital make-up of the electronic states", "method": {"name": "r²SCAN, with Löwdin's projections of the states", "program": "our DFT code", "known_error": "In our tests on 61 crystals, our DFT code and VASP agreed within 0.05 eV on a centre and 1 point on a share nine times in ten, but another choice of orbitals often changes a share by 10 to 60% of itself, and typically moves a centre by 0.1 eV, or by 0.3 for an early metal's d and 0.7 for a metal's p."}, "notes": ["Our DFT code projects the states on free atoms' orbitals, made orthogonal by Löwdin's method, and our own script averages over energy, so counts and shares are approximate.", "A shell's centre is the mean energy of the middle 80% of its filled states, over all its element's atoms, and its marks are the means around their 10% and 90% points. Its count includes its share of the bonds, so a formally empty shell has one too.", "Energies are from the Fermi level, and states are counted down to −12 eV. A shell may have gaps between its marks, so its centre is a mean and needn't be a level. Weight in a distant band can pull a mark far out, and the centre too.", "Densities of states are of both spins, and are converged to about 5%, except beside narrow peaks and in dips. Those at the Fermi level are averaged over about 0.1 eV, so beside a steep edge they take in its tail.", "The rest of the states lies in shells that aren't named, such as most elements' outer s, or in no orbital, as between the atoms. Most metals' empty p shells aren't projected on, so their neighbours' counts and shares take in part of that weight.", "These states are calculated without spin–orbit coupling, which would split Ir 5d and Pt 5d.", "The remaining notes are on the crystal's structure and ground state.", "r²SCAN puts the magnetic metals Cr, Fe and Co too low in energy beside many of their compounds, so one that has been made can seem unstable, most of all where that element is among its competing phases.", "r²SCAN can give a metal moments that are too large, or that the real one lacks, and can choose the wrong order."], "structure": {"cell": {"a": 3.867, "c": 15.747}, "sites": [["Co", "2a", 0, 0, 0], ["Ir", "2b", 0, 0, 0.5], ["Pt", "4e", 0, 0, 0.2529], ["Pt", "8g", 0, 0.5, 0.1185]], "relaxed_in": "r²SCAN", "starting_structure": "a calculated one from the Alexandria database"}, "values": {"filled_shells": {"Co 3d": {"electrons_per_atom": 7.5, "centre_eV": -3.06, "lower_mark_eV": -5.5, "upper_mark_eV": -0.8}, "Ir 5d": {"electrons_per_atom": 7.9, "centre_eV": -3.4, "lower_mark_eV": -6.4, "upper_mark_eV": -0.7}, "Pt 5d": {"electrons_per_atom": 8.9, "centre_eV": -3.59, "lower_mark_eV": -6.3, "upper_mark_eV": -0.8}}, "states_at_the_fermi_level_per_eV_per_atom": 0.74, "mean_states_per_eV_per_atom_in_ranges_from_the_fermi_level": {"−1.5 to 0 eV": 1.21, "−0.3 to 0 eV": 0.88, "0 to 0.3 eV": 0.85, "0 to 1.5 eV": 0.73}, "shares_at_the_fermi_level_percent": {"Pt 5d": 64, "Ir 5d": 16, "Co 3d": 14, "the rest": 6}, "states_at_the_fermi_level_per_eV_per_atom_of_its_element": {"Co 3d": 0.82, "Ir 5d": 0.94, "Pt 5d": 0.62}}, "ground_state": {"method": "r²SCAN", "program": "our DFT code", "energy_above_hull_meV_per_atom": 25, "magnetic_order": "antiferromagnetic"}, "notes_on_the_results": {"notes": ["Within 1.5 eV of the Fermi level the density of states, per eV and atom and averaged over about 0.1 eV, is highest (1.44) at −0.75 eV. Within 1.5 eV of the Fermi level it is lowest (0.31) at +1.20 eV."]}, "run_times": {"this_property": ["Our DFT code, r²SCAN single point with density of states (16 atoms, 243 k-points, 1,445-point k-mesh for the density of states, spin-polarised): 46 s on 16 vCPUs (AMD EPYC)."]}}